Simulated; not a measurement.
{"formula": "Y6GaP2Se3", "space_group": "C2/m", "property": "orbital make-up of the electronic states", "method": {"name": "r²SCAN, with Löwdin's projections of the states", "program": "our DFT code", "known_error": "In our tests on 61 crystals, our DFT code and VASP agreed within 0.05 eV on a centre and 1 point on a share nine times in ten, but another choice of orbitals often changes a share by 10 to 60% of itself, and typically moves a centre by 0.1 eV, or by 0.3 for an early metal's d and 0.7 for a metal's p."}, "notes": ["Our DFT code projects the states on free atoms' orbitals, made orthogonal by Löwdin's method, and our own script averages over energy, so counts and shares are approximate.", "A shell's centre is the mean energy of the middle 80% of its filled states, over all its element's atoms, and its marks are the means around their 10% and 90% points. Its count includes its share of the bonds, so a formally empty shell has one too.", "Energies are from the Fermi level, and states are counted down to −17 eV. A shell may have gaps between its marks, so its centre is a mean and needn't be a level. Weight in a distant band can pull a mark far out, and the centre too.", "Densities of states are of both spins, and are converged to about 5%, except beside narrow peaks and in dips. Those at the Fermi level are averaged over about 0.1 eV, so beside a steep edge they take in its tail.", "The rest of the states lies in shells that aren't named, such as most elements' outer s, or in no orbital, as between the atoms. Most metals' empty p shells aren't projected on, so their neighbours' counts and shares take in part of that weight.", "The d shell of Y is wide enough to take in part of the neighbours' states, so its weight in the filled states and at the Fermi level can be too high.", "These states are calculated without spin–orbit coupling, which would split Se 4p."], "values": {"filled_shells": {"Y 4d": {"electrons_per_atom": 2.0, "centre_eV": null, "lower_mark_eV": null, "upper_mark_eV": -0.6}, "Ga 4s": {"electrons_per_atom": 1.2, "centre_eV": -6.07, "lower_mark_eV": -6.7, "upper_mark_eV": -4.5}, "Ga 4p": {"electrons_per_atom": 2.5, "centre_eV": -1.16, "lower_mark_eV": -3.5, "upper_mark_eV": -0.5}, "P 3p": {"electrons_per_atom": 4.0, "centre_eV": -3.23, "lower_mark_eV": -4.4, "upper_mark_eV": -2.6}, "Se 4p": {"electrons_per_atom": 4.7, "centre_eV": -4.56, "lower_mark_eV": -5.6, "upper_mark_eV": -3.4}}, "states_at_the_fermi_level_per_eV_per_atom": 0.27, "mean_states_per_eV_per_atom_in_ranges_from_the_fermi_level": {"−1.5 to 0 eV": 0.36, "−0.3 to 0 eV": 0.23, "0 to 0.3 eV": 0.31, "0 to 1.5 eV": 0.41}, "shares_at_the_fermi_level_percent": {"Y 4d": 76, "Ga 4p": 11, "Se 4p": 5, "P 3p": 3, "the rest": 5}, "states_at_the_fermi_level_per_eV_per_atom_of_its_element": {"Y 4d": 0.41, "Ga 4s": 0.003, "Ga 4p": 0.35, "P 3p": 0.054, "Se 4p": 0.056}}, "structure": {"cell": {"a": 17.88, "b": 4.021, "c": 8.263, "beta": 103.99}, "sites": [["Y", "4i", 0.1633, 0, 0.0941], ["Y", "4i", 0.1716, 0, 0.5716], ["Y", "4i", 0.4965, 0, 0.753], ["Ga", "2a", 0, 0, 0], ["P", "4i", 0.3322, 0, 0.6642], ["Se", "2c", 0, 0, 0.5], ["Se", "4i", 0.3315, 0, 0.169]], "relaxed_in": "r²SCAN", "starting_structure": "a calculated one from the Alexandria database"}, "ground_state": {"method": "r²SCAN", "program": "our DFT code", "energy_above_hull_meV_per_atom": 24, "magnetic_order": "none"}, "notes_on_the_results": {"notes": ["Part of Y 4d lies far down, among the s bands, which pull its lower mark down to −9.1 eV, and can pull its centre too, which comes out at −3.25 eV, so neither is given as a value.", "Within 1.5 eV of the Fermi level the density of states, per eV and atom and averaged over about 0.1 eV, is highest (0.68) at −1.05 eV. It stays above half of that from −1.28 to −0.68 eV. Within 1.5 eV of the Fermi level it is lowest (0.16) at the lower end of that range."]}, "run_times": {"this_property": ["Our DFT code, r²SCAN single point with density of states (12 atoms, 405 k-points, 2,312-point k-mesh for the density of states): 86 s on 16 vCPUs (AMD EPYC)."]}}